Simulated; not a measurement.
{"property": "capture of carriers at a defect's level", "host": "Hf₀.₅Zr₀.₅O₂ in hafnia's polar orthorhombic form, with Hf and Zr in alternate (001) planes", "formula": "HfZrO4", "space_group": "Pc", "defect": "Si on a site of Hf next to W on a site of Hf", "symbol": "Si_Hf–W_Hf", "level": "(-1/-2)", "series": ["Capture at the levels of Si_Hf–W_Hf in Hf₀.₅Zr₀.₅O₂ in hafnia's polar orthorhombic form, with Hf and Zr in alternate (001) planes", "Capture at the (-1/-2) level of Si_Hf in Hf₀.₅Zr₀.₅O₂ in hafnia's polar orthorhombic form, with Hf and Zr in alternate (001) planes, alone and with a neighbouring defect", "Capture at the (-1/-2) level of W_Hf in Hf₀.₅Zr₀.₅O₂ in hafnia's polar orthorhombic form, with Hf and Zr in alternate (001) planes, alone and with a neighbouring defect"], "method": "Every value is calculated by DFT, and not measured, in our plane-wave PAW DFT code. Each is under its method's name: the screened hybrid HSE06; DD-r²SCAN, which is r²SCAN with a share of 1/ε∞ = 0.205 of unscreened exact exchange; the middle-range hybrid HISS; or plain r²SCAN, whose gap is too narrow. The cell has 144 sites, on r²SCAN's lattice, with one mean-value k-point and smooth cutoffs centred on 510 eV (HSE06 and HISS) and 540 eV (DD-r²SCAN and r²SCAN). Each charge's start came from a search of many sites, shapes and spins in r²SCAN and HSE06, on an earlier build. HSE06 relaxed those starts. To find two states that a downhill path joins, one charge's structure is then given the other charge and relaxed. Each method relaxed both states at those spins, and followed each along the line through the minima, with closed shells kept unpolarised. Lower electronic states were searched for at both minima's structures, and not at the other points. The points take a looser SCF tolerance than the default, which moved a test's energy by under 0.2 meV. Where the carrier leaves its orbital on the defect, the difference of the two curves is extended as a straight line. Levels have Kumagai and Oba's correction (Phys. Rev. B 89, 195205), and count from that method's own band edges. The ions beyond the cell are added, as a second vibration that a point charge displaces, to the relaxation energies, Huang–Rhys factors, light, barriers and cross-sections. Cross-sections follow Alkauskas, Yan and Van de Walle (Phys. Rev. B 90, 075202), on each method's anharmonic curves. All take HSE06's electron–phonon coupling with the bands within 26 meV of the edge, uncorrected for the cell's charge, and a point charge's Sommerfeld factor at HSE06's harmonic mean mass. That analysis is by our own code. There is no spin–orbit coupling, dispersion term, vibrational entropy or narrowing of the gap by vibrations.", "lab_check": {"result": "This kind missed most of the marks that were set before it was compared with measurements. Only its levels passed. The figures are HSE06's, mostly for Si, Ge and GaN, and no gate oxide or silicon nitride was checked.", "levels": "Passed in HSE06 and DD-r²SCAN, and missed in the other two. 55 of 57 were found, and missed by 0.13 eV on average (10% of the gap), and by up to 0.67. DD-r²SCAN's missed by 0.13, HISS's by 0.18 and r²SCAN's by 0.28. Differences within a host missed by 0.14 eV, which is 90% of their mean size, though those over 0.2 eV had the right sign in 93% of pairs. The only three in oxides (Ga₂O₃ and ZnO) were all about 0.4 eV too shallow (34 to 71% of their depth). HSE06's gaps of GaN and AlN are 8% too narrow, and the other hybrids' 5 to 16% too wide. Oxides' gaps may be further off.", "relaxation_energies": "Missed. 20 were too large by 0.17 eV on average (53% of the measured mean), as an offset and not a factor, and the other hybrids' were larger still. In GaN about 0.07 eV of that comes from how the measured ones are defined. Changes within a host were good to 28%, and those over 0.1 eV had the right sign in 96% of pairs. Ten phonon energies were 37% too low, largely as they leave out the ions beyond the cell.", "light": "Missed. All 16 energies were too low, by 0.45 eV on average (17%; DD-r²SCAN's missed by 12% and HISS's by 11%) and by up to 1.3 in ZnO, though changes over 0.2 eV within a host all had the right sign. Ten widths in GaN were within 11% on average, but their order was unreliable.", "cross_sections": "Missed badly. 30 of 44 got a value. The 16 that release under three times their relaxation energy were off by a median factor of 10, and by up to 10⁵. The other 14 were off by a median factor of about 6,000, and by up to 10¹⁰ or more, nearly all too low, as were all 7 at attractive centres.", "barriers": "Missed. The cross-sections' own had a value for only 11, which missed by 0.02 eV on average, or as much as their size. Of the 16 classical barriers on the curves, 8 were under 0.1 eV, and the rest were 0.12 to 2.3 eV. So a high barrier or a small cross-section here doesn't show that the real capture is slow."}, "known_error": "A random sample, of 69 levels of 25 defects, was repeated in HSE06 in a cell about twice as large, at one k-point. In gaps over 2 eV the levels moved by 0.3% of the gap on average, the relaxation energies by 1.5% of their mean and the barriers by 5% of theirs. In narrower gaps those were 1.3%, 7% and 27%, the last mostly in a few cases. Cross-sections typically moved under twofold, but at worst by over 10⁵ (in Ge). By the later, fuller set of those repeats, about one in nine distances between the minima, and one in seven Huang–Rhys factors, moved by 10% or more. Searching 26 crossings in all coordinates changed their barriers by about 20% of their mean, and lowered 5 by over 0.1 eV. In a small cell, VASP's HSE06 repeated 172 sums of the two relaxation energies to 0.3% of their mean in the wider gaps, and to 0.5% in the narrower. In one more it ended in another electronic state, and was 55% higher. A barrier that rests on an extended curve is rough. Searching 61 defects again, with three times the random moves, found a lower state at 7 of their 183 stable charges (4%).", "definitions": "Q is the mass-weighted distance along the straight line from the higher charge's minimum (x = 0) to the lower's (x = 1). A charge's relaxation energy is its energy at the other's structure above its own minimum. Its phonon energy is from the cell's curvature along Q about that minimum, and its Huang–Rhys factor counts the phonons in its relaxation. A barrier on the curves is the least classical energy at which the two states meet, with the carrier at its band's edge. Tunnelling or a crossing off the line can make a real activation energy far lower, and a repulsive centre's field adds to it. Marcus's is (released − λ)²/4λ, for the mean relaxation energy λ, where the two are within twofold. A capture is inverted if it releases more than the final charge's relaxation energy. Light's energies are vertical ones, between the level and that band's edge. They're given where they lie in the gap and both charges keep the carrier on the defect, and don't show that it glows. A width is at half height, for a Gaussian. It takes one vibration along the line for all those in the cell, and so is narrower than they would give wherever soft and stiff ones both take part. A cross-section is for direct capture by many phonons alone, into one final structure, and is the coefficient over √(3kT/m), with the density-of-states mass. It leaves out capture through excited or hydrogen-like states, other vibrations, Auger capture and light, so a real one can be far larger. The carrier is taken to be in its band, though many oxides trap holes by themselves. A host's atom between the sites, with an empty site beside it, has sometimes just swung aside by about 1 Å, with its bonds whole. A small v is a vacancy.", "notes_with_values_in_HSE06_unless_they_name_another_method": ["In this host HSE06 traps a hole with no defect, about 0.35 eV from its band's edge. So a defect binds one only by as much as its level is deeper than that.", "Some of these results are doubtful; see the notes after them."], "band_gap_eV": {"HSE06": 5.62, "DD-r²SCAN": 6.33, "HISS": 6.49, "r²SCAN": 4.47}, "level_above_valence_band_eV": {"HSE06": 5.11, "DD-r²SCAN": 5.58, "HISS": 5.98, "r²SCAN": 4.19}, "distance_between_the_minima_u½Å": {"HSE06": 3.8, "DD-r²SCAN": 3.85, "HISS": 3.75, "r²SCAN": 3.89}, "longest_move_of_an_atom_Å": {"HSE06": 0.22, "DD-r²SCAN": 0.22, "HISS": 0.2, "r²SCAN": 0.25}, "part_of_each_relaxation_energy_from_ions_beyond_the_cell_eV": 0.29, "states": [{"charge": -1, "net_spin_μB": 3, "structure_in_HSE06": "One Si lies 0.66 Å from a 7-fold site of Hf, with 4 O at 1.64 to 1.68 Å. One W lies 0.33 Å from a 7-fold site of Hf, with 6 O at 2.06 to 2.18 Å. Those two atoms are 3.91 Å apart.", "relaxation_energy_eV": {"HSE06": 1.19, "DD-r²SCAN": 1.24, "HISS": 1.28, "r²SCAN": 1.11}, "phonon_energy_meV": {"HSE06": 23, "DD-r²SCAN": 23, "HISS": 25, "r²SCAN": 21}, "Huang_Rhys_factor": {"HSE06": 43.0, "DD-r²SCAN": 44.0, "HISS": 44.0, "r²SCAN": 42.0}}, {"charge": -2, "net_spin_μB": 2, "structure_in_HSE06": "One Si lies 0.65 Å from a 7-fold site of Hf, with 4 O at 1.64 to 1.68 Å. One W lies 0.53 Å from a 7-fold site of Hf, with 6 O at 2.07 to 2.20 Å and 1 Zr at 2.86 Å. Those two atoms are 4.04 Å apart.", "relaxation_is_a_rough_one_from_an_extended_curve_in": "HSE06, DD-r²SCAN, HISS and r²SCAN", "relaxation_energy_eV": {"HSE06": 1.02, "DD-r²SCAN": 1.07, "HISS": 1.08, "r²SCAN": 1.0}, "phonon_energy_meV": {"HSE06": 25, "DD-r²SCAN": 25, "HISS": 26, "r²SCAN": 23}, "Huang_Rhys_factor": {"HSE06": 33.0, "DD-r²SCAN": 34.0, "HISS": 34.0, "r²SCAN": 35.0}}], "electron_capture": {"reaction": "Si_Hf–W_Hf(-1) + e⁻ → Si_Hf–W_Hf(-2)", "centre": "repulsive", "energy_released_eV": {"HSE06": 0.51, "DD-r²SCAN": 0.76, "HISS": 0.51, "r²SCAN": 0.28}, "barrier_rests_on_an_extended_curve_in": "DD-r²SCAN and r²SCAN", "barrier_on_the_curves_eV": {"HSE06": 0.08, "DD-r²SCAN": 0.03, "HISS": 0.09, "r²SCAN": 0.14}, "Marcus's_barrier_eV": {"HSE06": 0.08, "DD-r²SCAN": 0.03, "HISS": 0.1, "r²SCAN": 0.14}, "absorbed_light_that_frees_the_carrier_eV": {"HSE06": 1.7, "DD-r²SCAN": 1.99, "HISS": 1.79, "r²SCAN": 1.38}, "direct_multiphonon_cross_section_at_300_K_cm²": {"HSE06": 1.7e-17, "DD-r²SCAN": 1.1e-16, "HISS": 9.3e-18, "r²SCAN": 1.3e-18}, "its_range_among_the_hybrids_in_decades": 1.1, "in_HSE06": {"coupling_eV_per_u½Å": 0.022, "coupling_taken_at": "Si_Hf–W_Hf(-2)", "Sommerfeld_factor_at_300_K": 0.015, "coefficient_at_300_K_cm³_per_s": 1.4e-10, "cross_section_cm²": {"150 K": 1.8e-18, "450 K": 4.6e-17}, "its_activation_energy_near_300_K_eV": 0.07}}, "hole_capture": {"reaction": "Si_Hf–W_Hf(-2) + h⁺ → Si_Hf–W_Hf(-1)", "centre": "attractive", "energy_released_eV": {"HSE06": 5.11, "DD-r²SCAN": 5.58, "HISS": 5.98, "r²SCAN": 4.19}, "barrier_on_the_curves_eV": {"HSE06": "over 2.5", "DD-r²SCAN": "over 2.5", "HISS": "over 2.5", "r²SCAN": "over 2.5"}, "Marcus's_barrier_eV": {"HSE06": "over 2.5", "DD-r²SCAN": "over 2.5", "HISS": "over 2.5", "r²SCAN": 2.33}, "emitted_light_eV": {"HSE06": 3.92, "DD-r²SCAN": 4.34, "HISS": 4.7, "r²SCAN": 3.08}, "its_width_at_0_K_eV": {"HSE06": 0.5, "DD-r²SCAN": 0.5, "HISS": 0.52, "r²SCAN": 0.48}, "doubts_on_the_cross_section": "In HSE06 the capture releases over three times its relaxation energy, where one vibration gives far too little, and other routes usually take over. The coupling along the line is very weak, as it is where symmetry forbids it, so other vibrations, or a band just past the edge, may carry the capture. An attractive centre often captures much faster through its hydrogen-like states.", "direct_multiphonon_cross_section_at_300_K_cm²": {"HSE06": "under 1e-24", "DD-r²SCAN": "under 1e-24", "HISS": "under 1e-24", "r²SCAN": "under 1e-24"}, "in_HSE06": {"coupling_eV_per_u½Å": 0.0026, "coupling_taken_at": "Si_Hf–W_Hf(-2)", "Sommerfeld_factor_at_300_K": 18.0}}, "agreement_between_methods": {"the_level_lies": {"in the gap's upper half": "HSE06, DD-r²SCAN, HISS and r²SCAN"}, "the_lower_barrier_on_the_curves_is": {"the electron's": "HSE06, DD-r²SCAN, HISS and r²SCAN"}, "the_electron's_capture_is": {"not inverted": "HSE06, DD-r²SCAN, HISS and r²SCAN"}, "the_hole's_capture_is": {"inverted": "HSE06, DD-r²SCAN, HISS and r²SCAN"}, "range_of_λ_among_the_hybrids_as_percent_of_its_mean": 7}, "atoms_in_HSE06": {"orbital_that_takes_the_carrier": "By Löwdin's projections at x = 0.5 and one k-point, which can make like atoms differ, it has 39% on W1 (mostly d) and 31% on Zr1 (mostly d), and 5% on the half of the atoms that is furthest from the defect.", "bonds_and_near_distances_that_change_most_Å_from_-1_to_-2": ["Zr1–W1 3.170 → 2.862", "Zr3–O6 3.099 → 2.838", "Zr1–O12 2.103 → 2.213", "Zr2–O8 2.208 → 2.109", "Zr1–O11 2.139 → 2.221", "O9–W1 2.124 → 2.205"], "columns": "atom | place at x = 0, in Å from the defect's middle | move to x = 1, in Å | moments at x = 0 and 1, in μB | Bader charges likewise", "nearest_atoms": ["Si1 | -1.26 -1.48 -0.19 | 0.00 0.01 0.00 | 0.01 0.00 | 3.27 3.27", "W1 | 1.26 1.48 0.19 | 0.18 0.02 0.09 | 2.23 1.60 | 2.06 1.73", "O1 | -2.42 -2.50 -0.76 | 0.01 0.00 -0.01 | 0.00 0.00 | -1.56 -1.56", "O2 | -1.04 -0.16 -1.19 | 0.00 0.00 -0.01 | 0.02 0.01 | -1.53 -1.52", "O3 | 0.17 -2.13 -0.77 | 0.01 0.01 0.01 | 0.00 0.00 | -1.53 -1.53", "O4 | -1.10 -1.90 1.43 | -0.01 0.00 0.00 | 0.00 0.00 | -1.56 -1.56", "O5 | 1.55 2.43 2.00 | -0.10 -0.03 0.14 | 0.07 0.06 | -1.33 -1.32", "O6 | 2.79 2.48 -0.83 | -0.07 0.10 -0.18 | 0.07 0.05 | -1.35 -1.36", "O7 | -0.24 0.53 1.31 | 0.02 0.01 -0.02 | 0.06 0.03 | -1.31 -1.31", "O8 | 2.33 0.02 1.30 | -0.06 -0.16 0.02 | 0.06 0.04 | -1.36 -1.36", "O9 | 0.15 3.05 -0.72 | 0.04 0.01 0.06 | 0.07 0.04 | -1.36 -1.36", "O10 | 2.00 0.04 -1.27 | 0.01 0.03 0.00 | 0.06 0.06 | -1.39 -1.39", "Zr1 | 3.35 1.42 2.57 | -0.09 0.01 -0.09 | 0.06 -0.08 | 2.71 2.49", "Zr2 | 0.70 -0.89 2.47 | -0.03 -0.01 0.00 | 0.03 0.02 | 2.72 2.71", "Zr3 | 0.68 4.02 -2.49 | 0.03 -0.05 0.05 | 0.03 0.01 | 2.73 2.72", "O11 | 2.77 2.39 4.39 | 0.00 0.01 0.03 | 0.00 0.00 | -1.38 -1.37", "O12 | 4.68 0.38 3.83 | 0.01 -0.01 -0.02 | 0.00 0.00 | -1.39 -1.40"]}, "curves_in_HSE06": {"columns": "x | Q in u½Å | the cell's energy in eV above its own minimum, of Si_Hf–W_Hf(-1) | of Si_Hf–W_Hf(-2). Brackets mark a point that the curve leaves out, as one charge's electrons are changing their state there or before it, and a dash one that wasn't obtained.", "points": ["-1.53 | -5.81 | 2.612 | –", "-1.16 | -4.39 | 1.419 | –", "-0.79 | -3.00 | 0.625 | –", "-0.40 | -1.52 | 0.151 | (0.818)", "0.00 | 0.00 | 0.000 | (0.640)", "0.25 | 0.95 | 0.055 | 0.444", "0.50 | 1.90 | 0.219 | 0.223", "0.75 | 2.85 | 0.497 | 0.062", "1.00 | 3.80 | 0.902 | 0.000", "1.39 | 5.27 | 1.816 | 0.179", "1.70 | 6.44 | 2.824 | 0.627", "2.01 | 7.64 | 4.144 | 1.424", "2.33 | 8.84 | 5.796 | 2.624"]}, "repeats": {"HSE06_in_96_sites_at_one_k_point": {"note": "A relaxation energy is a rough one, from an extended curve.", "level_above_valence_band_eV": 5.06, "distance_u½Å": 4.35, "relaxation_energies_eV": [1.3, 1.05], "barriers_eV": {"electron": 0.08, "hole": "over 2.5"}}, "HSE06_in_312_sites_at_one_k_point": {"note": "A relaxation energy is a rough one, from an extended curve.", "level_above_valence_band_eV": 5.05, "distance_u½Å": 4.32, "relaxation_energies_eV": [1.25, 1.03], "barriers_eV": {"electron": 0.07, "hole": "over 2.5"}, "cross_sections_at_300_K_cm²": {"electron": 2.2e-17, "hole": "under 1e-24"}}}, "host_crystal": {"primitive_cell_Å": ["0.0000 5.0511 0.0000", "-0.0077 0.0000 5.0781", "5.2654 0.0000 -0.0080"], "supercell_matrix": [[-2, 1, -1], [1, -2, -1], [-1, -2, 1]], "nearest_image_Å": 12.5, "means_over_directions_in_r²SCAN": {"optical_permittivity": 4.88, "static_permittivity": 23.6, "mean_longitudinal_optical_phonon_meV": 83}, "masses_of_one_band_and_valley_in_HSE06": {"electron": {"density_of_states": 1.8, "harmonic_mean": 1.8}, "hole": {"density_of_states": 2.5, "harmonic_mean": 1.7}}}, "notes_on_the_results": {"notes_with_values_in_HSE06_unless_they_name_another_method": ["Si_Hf–W_Hf(-2) is never the lowest charge (a negative U), by at least 0.05 eV: -1 and -3 are equal at 5.06 eV from the valence band's edge."]}, "run_times": ["HSE06 relaxation and search for lower electronic states in our DFT code, 3 runs (144 atoms): 40 to 44 s each on one H100.", "HSE06 in our DFT code: both charges' relaxations, the points of both curves, and the searches for lower electronic states, 3 runs (96 to 312 atoms): 211 to 1,196 s each on one H100.", "HSE06 relaxation of the perfect supercell, and band edges in the primitive cell, in our DFT code, 2 runs (96 to 144 atoms): 12 to 24 s each on one H200.", "HSE06 electron–phonon couplings with the band edges in our DFT code, 2 runs (144 to 312 atoms): 108 to 957 s each on one H100.", "DD-r²SCAN in our DFT code: both charges' relaxations, the points of both curves, and the searches for lower electronic states (144 atoms): 444 s on one H100.", "DD-r²SCAN relaxation of the perfect supercell, and band edges in the primitive cell, in our DFT code (144 atoms): 24 s on one H200.", "HISS in our DFT code: both charges' relaxations, the points of both curves, and the searches for lower electronic states (144 atoms): 434 s on one H100.", "HISS relaxation of the perfect supercell, and band edges in the primitive cell, in our DFT code (144 atoms): 34 s on one H200.", "r²SCAN in our DFT code: both charges' relaxations, the points of both curves, and the searches for lower electronic states (144 atoms): 1,432 s on 32 vCPUs (AMD EPYC 9755).", "r²SCAN relaxation of the perfect supercell, and band edges in the primitive cell, in our DFT code (144 atoms): 17 s on 32 vCPUs (AMD EPYC).", "HSE06 relaxation of the perfect supercell, and band edges in the primitive cell, in our DFT code (312 atoms): 29 s on one H100.", "HSE06 search for the two states' crossing in all coordinates, in our DFT code (144 atoms): 419 s on one H100.", "two points in the RPA on HSE06's orbitals in our DFT code, in the small cell, 2 runs (96 atoms): 430 to 993 s each on one H100."]}